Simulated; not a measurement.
{"formula": "LaWN3", "space_group": "R3c", "property": "Raman spectrum", "method": {"name": "harmonic modes at Γ, from force constants, Born charges and Raman tensors by perturbation theory in r²SCAN, with Placzek's formula for a powder's areas at 532 nm and 300 K, off resonance", "program": "The DFT code, with our own scripts for the modes, their symmetries and their areas", "known_error": "In our tests on 40 insulators, half of 110 measured Raman lines were met within 1.4%, and nine in ten within 7%; the line of largest area was the one that is measured strongest in 8 of 10 crystals (whose spectra we took from memory), and no efficiency was set against a measured one."}, "notes": ["Strongest means of largest area. Widths aren't calculated, and a narrow line may stand taller.", "Only a few kinds of bond are examined in naming a mode's motion, so it may also stretch others.", "Polar modes are given at their transverse frequencies, with only the Raman area that is scattered within about 15 cm⁻¹ of those. Their longitudinal and oblique waves scatter at other frequencies, and are left out of the lines, the total and the shares.", "Stability away from Γ wasn't calculated.", "The values leave out spin–orbit coupling.", "The remaining notes are on the crystal's structure and ground state.", "The gap in r²SCAN is typically 20 to 30% too narrow, by our tests."], "caution": "Some of these results are doubtful; see the notes after them.", "structure": {"cell": {"a": 5.681, "c": 13.925}, "sites": [["La", "6a", 0, 0, 0], ["W", "6a", 0, 0, 0.2479], ["N", "18b", 0.0006, 0.4511, 0.0186]], "relaxed_in": "r²SCAN", "starting_structure": "a calculated one from the Materials Project"}, "values": {"lines_allowed_by_symmetry": 13, "strongest_line_cm-1": 336, "strongest_line_percent_of_area": 26, "strongest_line_efficiency_1e-9_per_cm_per_sr": 17000, "total_efficiency_1e-9_per_cm_per_sr": 64000, "lines": [{"frequency_cm-1": 86, "symmetry": "E", "area_percent_of_strongest": 37, "kinetic_energy_and_motion": "N 86%"}, {"frequency_cm-1": 131, "symmetry": "E", "area_percent_of_strongest": 3, "kinetic_energy_and_motion": "La 87%"}, {"frequency_cm-1": 132, "symmetry": "A1", "area_percent_of_strongest": 3, "kinetic_energy_and_motion": "La 61%, W 31%"}, {"frequency_cm-1": 140, "symmetry": "E", "area_percent_of_strongest": 9, "kinetic_energy_and_motion": "La 63%, W 26%"}, {"frequency_cm-1": 189, "symmetry": "E", "area_percent_of_strongest": 2, "kinetic_energy_and_motion": "W 85%"}, {"frequency_cm-1": 239, "symmetry": "A1", "area_percent_of_strongest": 1, "kinetic_energy_and_motion": "N 99%"}, {"frequency_cm-1": 257, "symmetry": "E", "area_percent_of_strongest": 70, "kinetic_energy_and_motion": "N 81%, W 17%"}, {"frequency_cm-1": 336, "symmetry": "A1", "area_percent_of_strongest": 100, "kinetic_energy_and_motion": "N 83%, W 17%"}, {"frequency_cm-1": 349, "symmetry": "E", "area_percent_of_strongest": 76, "kinetic_energy_and_motion": "N 99%"}, {"frequency_cm-1": 495, "symmetry": "E", "area_percent_of_strongest": 4, "kinetic_energy_and_motion": "N 100%"}, {"frequency_cm-1": 652, "symmetry": "E", "area_percent_of_strongest": 19, "kinetic_energy_and_motion": "N 99%; stretches W–N"}, {"frequency_cm-1": 716, "symmetry": "E", "area_percent_of_strongest": 11, "kinetic_energy_and_motion": "N 93%; stretches W–N"}, {"frequency_cm-1": 753, "symmetry": "A1", "area_percent_of_strongest": 47, "kinetic_energy_and_motion": "N 99%; stretches W–N"}], "optical_modes_by_where_symmetry_allows_them": {"Raman and infrared": "4A1 + 9E", "neither Raman nor infrared": "5A2"}, "mean_electronic_permittivity": 11.48}, "ground_state": {"method": "r²SCAN", "program": "dft", "energy_above_hull_meV_per_atom": 0, "magnetic_order": "none"}, "notes_on_the_results": {"notes": ["The line at 349 cm⁻¹ is 76% as strong as the strongest, so the calculation's error could make them change places.", "In the vibration at 336 cm⁻¹, with the largest move of an atom taken as 0.1 Å, the first-order changes of length include −0.03 to +0.06 Å for W–N (1.88 to 2.20 Å long, and changing most at 2.20) and −0.09 to +0.09 Å for La–N (2.57 to 3.07 Å long, and changing most at 3.07).", "With a least direct gap of only 1.69 eV in r²SCAN, the Raman strengths are rough, and in our test a gap of 1.2 eV gave ZnO the wrong strongest line. They grow fast as a gap narrows, so any error in the gap shows in them, and a laser of 2.33 eV that is near the real gap, or above it, gives other strengths, by resonance."]}, "run_times": {"this_property": ["r²SCAN DFPT Γ-point phonons, permittivity and Born charges with their ground state (10 atoms, 5×5×5 k-mesh, further k-points of its own for the field's response): 27 s on 16 vCPUs (AMD EPYC).", "r²SCAN DFPT Raman tensors and χ⁽²⁾ with their ground state (10 atoms, 4×4×4 k-mesh, 8×8×8 k-mesh for the density and further k-points of its own for the field's response): 68 s on 16 vCPUs (AMD EPYC).", "Together these used 25 vCPU-minutes."]}}